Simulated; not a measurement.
{"formula": "Fe3RhPt6", "space_group": "P2_1/m", "property": "magnetic ground state among collinear orders", "method": {"name": "r²SCAN", "program": "dft", "known_error": "On metals of V to Ni other than oxides and halides in our tests, it told rightly whether a magnet has a net moment or is an antiferromagnet in 82 of 96, made strong magnets' net moments 14% too large on average, and gave moments to 13 of 22 that have no magnetic order. Its competing phases and elements may have used any of our builds. Put on one zero, their energies agreed within 0.13 meV per atom in nine of ten, but about one magnetic run in fifty ended in another state."}, "notes": ["The moments are spins alone, and a site's is that within a sphere whose radius is about 0.4 of its atom's shortest bond.", "A label such as Fe1 counts that element's sites, in the structure's order.", "The values with spin–orbit coupling rest on a further run, with no atom moved and the spins started along c. All the others leave it out.", "Moments that are too large can reverse the polarisation's sign, as they do in iron.", "r²SCAN puts the magnetic metals Cr, Fe and Co too low in energy beside many of their compounds, so one that has been made can seem unstable, most of all where that element is among its competing phases.", "In our tests r²SCAN made most magnetic metals' net moments too large, a few by over half. A weak moment can be several times too large, and even a large one may not be real.", "The magnetic orders were compared without spin–orbit coupling, which is strong on Rh, and can change which is lowest."], "caution": "Some of these results are doubtful; see the notes after them.", "structure": {"cell": {"a": 7.257, "b": 4.422, "c": 9.523, "beta": 109.21}, "sites": [["Fe", "2e", 0.0966, 0.25, 0.2379], ["Fe", "2e", 0.2943, 0.25, 0.0304], ["Fe", "2e", 0.6986, 0.25, 0.6298], ["Rh", "2e", 0.9012, 0.25, 0.4336], ["Pt", "2e", 0.0924, 0.25, 0.7311], ["Pt", "2e", 0.3, 0.25, 0.5319], ["Pt", "2e", 0.4871, 0.25, 0.3265], ["Pt", "2e", 0.5017, 0.25, 0.8364], ["Pt", "2e", 0.7037, 0.25, 0.1344], ["Pt", "2e", 0.8972, 0.25, 0.9295]], "relaxed_in": "r²SCAN", "starting_structure": "a calculated one from the Alexandria database"}, "values": {"magnetic_order": "ferromagnetic", "kind_of_order_is_decided_in_this_method": true, "net_moment_μB_per_formula_unit": 13.47, "magnetisation_T": 1.09, "site_moments_μB": {"Fe1": 3.36, "Fe2": 3.46, "Fe3": 3.38, "Rh": 1.04, "Pt1": 0.49, "Pt2": 0.48, "Pt3": 0.48, "Pt4": 0.4, "Pt5": 0.46, "Pt6": 0.44}, "spin_polarisation_at_fermi_level_percent": -39, "with_spin_orbit": {"sizes_of_spin_moments_μB": {"Fe": 3.39, "Rh": 0.97, "Pt": {"from": 0.36, "to": 0.46}}, "net_spin_moment_μB_per_formula_unit": 13.18}, "without_it_on_the_same_k_points": {"sizes_of_spin_moments_μB": {"Fe": 3.4, "Rh": 1.02, "Pt": 0.45}, "net_spin_moment_μB_per_formula_unit": 13.43}, "list_of_orders": [{"order": "parallel spins", "energy_meV_per_magnetic_atom": 0}, {"order": "spins opposed in none of the Fe1–Fe3 pairs at 2.73 Å, none of the Fe1–Fe2 pairs at 2.80 Å, all of the Fe3–Fe3 pairs at 3.82 Å, none of the Fe1–Fe2 pairs at 3.83 Å and all of the Fe2–Fe2 pairs at 3.91 Å", "energy_meV_per_magnetic_atom": 48}, {"order": "spins opposed in none of the Fe1–Fe3 pairs at 2.73 Å, none of the Fe1–Fe2 pairs at 2.80 Å, all of the Fe3–Fe3 pairs at 3.82 Å, none of the Fe1–Fe2 pairs at 3.83 Å and none of the Fe2–Fe2 pairs at 3.91 Å", "energy_meV_per_magnetic_atom": 53}, {"order": "spins opposed in all of the Fe1–Fe3 pairs at 2.73 Å, none of the Fe1–Fe2 pairs at 2.80 Å, none of the Fe3–Fe3 pairs at 3.82 Å, none of the Fe1–Fe2 pairs at 3.83 Å and none of the Fe2–Fe2 pairs at 3.91 Å", "energy_meV_per_magnetic_atom": 89}]}, "ground_state": {"method": "r²SCAN", "program": "dft", "energy_above_hull_meV_per_atom": 62}, "notes_on_the_results": {"notes": ["By their coarse meshes of k-points, the list's energies can be several meV off.", "The polarisation is averaged over about 0.1 eV, and is negative since it favours the minority spin.", "This is the lowest state found from 36 collinear starts. The list's distances and energies, per Fe, are from rougher runs with fewer k-points, on the structure relaxed from parallel spins. With the two compared states relaxed and with the full k-points, the best other state lies 46 meV per Fe higher. The list leaves out further states, from +71 up."]}}